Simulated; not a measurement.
{"formula": "Ba3CrTi2O9", "space_group": "C2/m", "property": "magnetocrystalline anisotropy and orbital moments", "method": {"name": "r²SCAN with spin–orbit coupling, in the projected form, by second variation", "program": "dft", "known_error": "Our tests hardly cover such a crystal, and so don't give its error. r²SCAN has no unique form for spins that can tilt. On 60 random magnets with small cells, in the DFT code but with older PAW data and coarser k-meshes, the spin–orbit part in its multicollinear form, which we trust less, differed from the projected form's by a median of 21%, and had the other sign for 6. In the projected form, second variation came within 10% of self-consistent runs for 56 of the 58 of those that had both."}, "notes": ["Spin–orbit coupling is added to the collinear state by second variation. In r²SCAN the spin moments within atomic spheres are Cr ±1.66 μB. This calculation leaves out the U, so its moments and gap differ from the ground state's. Without spin–orbit coupling, and on a rough k-mesh, the gap is about 0.3 eV.", "The remaining notes are on the crystal's structure and ground state.", "r²SCAN+U can choose the wrong magnetic order, or give one to a crystal that really has none.", "With a U, an order of the d orbitals can distort a crystal far more than it really does."], "caution": "Some of these results are doubtful; see the notes after them.", "values": {"anisotropy_constant_MJ_per_m3": 0.0078, "anisotropy_energy_meV_per_magnetic_atom": 0.0091, "easy_axis": "b", "hard_axis": "[1 0 −1]", "direction_is_clear_of_the_known_error": false, "orbital_moments_μB": {"spins along b": {"Cr": -0.034}, "spins along [102]": {"Cr": -0.033}}}, "structure": {"cell": {"a": 9.765, "b": 5.601, "c": 6.883, "beta": 90.5}, "sites": [["Ba", "2a", 0, 0, 0], ["Ba", "4i", 0.3336, 0, 0.6647], ["Cr", "2c", 0, 0, 0.5], ["Ti", "4i", 0.3311, 0, 0.168], ["O", "2b", 0, 0.5, 0], ["O", "4e", 0.25, 0.25, 0], ["O", "4i", 0.1705, 0, 0.3314], ["O", "8j", 0.0802, 0.2438, 0.6626]], "relaxed_in": "r²SCAN+U (U = 1 eV on Cr and 1.4 eV on Ti)", "starting_structure": "a calculated one from the Alexandria database"}, "ground_state": {"method": "r²SCAN+U", "program": "dft", "energy_above_hull_meV_per_atom": 42, "magnetic_order": "antiferromagnetic"}, "notes_on_the_results": {"notes": ["In the calculated order, spins are parallel out to 5.60 Å, and opposed in all of the Cr–Cr pairs at 5.63 Å and in all at 6.88 Å. The real crystal's pattern can be another.", "These values may be far off, even in sign, since it is an insulator whose Cr has 2 of one spin's d orbitals, and none of the other's, over 80% full.", "The easiest direction comes out as b. Spins along [102] cost 0.0091 meV per magnetic atom more, and along [1 0 −1], the hardest, 0.1880. The barrier between the first two is K = 0.0078 MJ/m³, to within about 0.0010 from the k-points and their smearing. K is less than semilocal functionals usually miss by in an insulator, so which direction is easier isn't settled.", "In meV per magnetic atom, the energy along [102] less that along b is made of +0.0061 from spin–orbit coupling in second variation and +0.0030 from the dipolar fields between the atoms (without a sample's shape). Half the change in each element's spin–orbit energy is Ba −0.0056, Cr +0.0101, Ti +0.0003, O +0.0016. That splits what two elements cause together equally between them, and would add up to the first part if second order were exact.", "Orbital moments are means over a site's atoms, projected on orthogonalised (Löwdin) atomic orbitals, in second variation, and positive where parallel to the atom's spin.", "The dipolar part is summed over the spin density of the run without spin–orbit coupling. It leaves out each atom's field on itself, taking an atom to be all the points that lie nearest to it.", "In its projected form, r²SCAN sees the spin density only along the direction that is being tested, so a tilt of the spins away from that direction has no exchange field.", "The finest k-mesh has 360 points, with a smearing of 0.05 eV. The directions are compared by their free energies at that smearing. The PAW data and the cutoff, of 594 eV, are the defaults of the DFT code.", "The anisotropy is for 0 K, and includes the dipolar energy. We haven't tested the orbital moments against measurements. The anisotropy belongs to the distorted crystal, and can be quite different in space group P-3m1, with which the relaxation began.", "The remaining notes are on the crystal's structure and ground state.", "The crystal's structure is within 0.1 Å of space group P-3m1.", "The crystal's relaxation began in space group P-3m1 with 15 atoms in the primitive cell, and didn't keep that symmetry.", "In our tests on oxides of tetravalent or pentavalent Cr, so narrow a gap in r²SCAN with a U was typically a quarter of HSE06's. So it may be several times too narrow, though the only one that we could set against measurement was too wide."]}, "run_times": {"this_property": ["r²SCAN single point (30 atoms, 45 k-points, spin-polarised): 26 s on 8 vCPUs (Intel Xeon).", "NumPy and SciPy, dipolar sum over the spin density: 14 s on 8 vCPUs (Intel Xeon).", "r²SCAN single point with force-theorem magnetic anisotropy, continued from the converged state (30 atoms, 45 k-points, 360-point k-mesh for the non-self-consistent bands, spin-polarised): 8.2 min on 8 vCPUs (Intel Xeon).", "Together these used 71 vCPU-minutes."]}}